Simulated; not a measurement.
{"formula": "Ba5Sb2OSe", "space_group": "P4/mmm", "property": "relaxed structure and formation energy", "method": {"name": "r²SCAN+rVV10", "program": "dft", "known_error": "On compounds with a large volume per atom in our tests, it missed measured formation enthalpies by 0.06 eV per atom and volumes by 1.7% on average. Its competing phases and elements may have used one too. Put on one zero, their energies agreed within 0.13 meV per atom in nine of ten, but about one magnetic run in fifty ended in another state."}, "notes": ["A learned potential took the relaxation's first steps, and DFT finished it. No distortion of lower symmetry was looked for, except any that an order of spins or orbitals brings, so the crystal may be unstable against one.", "The values with spin–orbit coupling rest on a further run, with no atom moved. All the others leave it out.", "The hull is built from a list of measured and predicted phases of these elements, in the same method. Most of those were relaxed by a learned potential and then loosely by DFT, which in a few left the potential's cell as it was.", "A label such as Ba1 counts that element's sites, in the structure's order.", "Our list of phases has no other structure of this formula, so none was compared.", "Without spin–orbit coupling, a narrow gap in r²SCAN+rVV10 of a compound of Sb, Te, Hg or Tl can be too wide as well as too narrow.", "With spin–orbit coupling a gap in r²SCAN+rVV10 is usually too narrow, so it needn't be nearer the real one than the gap without."], "values": {"formation_energy_eV_per_atom": -1.892, "energy_above_hull_meV_per_atom": 51, "cohesive_energy_eV_per_atom": 4.37, "band_gap_eV": 0.86, "gap_is_direct": true, "least_direct_gap_eV": 0.86, "density_g_per_cm3": 5.15, "volume_Å3_per_atom": 36.7, "magnetic_order": "none", "formation_energy_with_spin_orbit_eV_per_atom": -1.893, "band_gap_with_spin_orbit_eV": 0.68, "least_direct_gap_with_spin_orbit_eV": 0.68, "dimensions_of_bonding": 3, "is_polar": false, "nearest_neighbours_Å": {"Ba–O": 2.58, "Ba–Se": 3.13, "Ba–Sb": 3.64}, "neighbours": {"Ba1": "2 Sb at 3.64 Å and 4 Se at 3.64 Å", "Ba2": "2 O at 2.58 Å (180° apart), 4 Ba at 3.64 Å and 4 Sb at 3.65 Å", "Ba3": "1 O at 3.09 Å, 1 Se at 3.13 Å (O–Ba–Se 180°) and 4 Sb at 3.68 Å", "Sb": "9 Ba (1 at 3.64, 4 at 3.65 and 4 at 3.68 Å)", "O": "6 Ba (4 at 2.58 and 2 at 3.09 Å) [OBa₆ octahedron, uneven bonds]", "Se": "6 Ba (2 at 3.13 and 4 at 3.64 Å, the nearest two 180° apart)"}, "lowest_mixture_of_other_formulas": [{"formula": "Ba4Sb2O", "space_group": "I4mm", "share_of_atoms": 0.778, "formation_energy_eV_per_atom": -1.814, "structure_is_by_analogy": true}, {"formula": "BaSe", "space_group": "Fm-3m", "share_of_atoms": 0.222, "formation_energy_eV_per_atom": -2.395, "structure_is_from": "the Materials Project"}], "energy_above_that_mixture_meV_per_atom": 51}, "structure": {"cell": {"a": 5.152, "c": 12.444}, "sites": [["Ba", "1a", 0, 0, 0], ["Ba", "2e", 0, 0.5, 0.5], ["Ba", "2h", 0.5, 0.5, 0.2518], ["Sb", "2g", 0, 0, 0.2925], ["O", "1d", 0.5, 0.5, 0.5], ["Se", "1c", 0.5, 0.5, 0]], "relaxed_in": "r²SCAN+rVV10", "before_relaxation": {"source": "a calculated one from the Alexandria database", "space_group": "P4/mmm", "cell": {"a": 5.237, "c": 12.575}, "sites": [["Ba", "1a", 0, 0, 0], ["Ba", "2e", 0, 0.5, 0.5], ["Ba", "2h", 0.5, 0.5, 0.2509], ["Sb", "2g", 0, 0, 0.2925], ["O", "1d", 0.5, 0.5, 0.5], ["Se", "1c", 0.5, 0.5, 0]]}}, "notes_on_the_results": {"notes": ["Through its 4 Se, Ba1 shares edges with 4 Ba, and corners with 12 Ba (Ba–Se–Ba 90 to 180°). Through its 2 O, Ba2 shares corners with 10 Ba (Ba–O–Ba 90 to 180°). Through its 1 O and 1 Se, Ba3 shares corners with 10 Ba (Ba–O/Se–Ba 90 to 180°). That count leaves out Sb.", "The formation energy is relative to bcc Ba, rhombohedral Sb, O₂ molecules and trigonal Se.", "No moments survive from a start with parallel spins.", "The band gap is direct, at Γ."]}, "run_times": {"relaxation_and_ground_state": ["The learned potential PET-MAD, first guess at the structure, which DFT may not use (9 atoms): 13 s on 4 vCPUs (AMD EPYC).", "r²SCAN+rVV10 single point, 2 runs (9 atoms, 32 k-points): 7 s and 17 s (spin-polarised) on 4 vCPUs (AMD EPYC).", "r²SCAN+rVV10 relaxation (9 atoms, 64 k-points, 5 steps): 24 s on 4 vCPUs (AMD EPYC).", "r²SCAN+rVV10 relaxation (9 atoms, 147 k-points, 2 steps): 7 s on 16 vCPUs (AMD EPYC).", "r²SCAN+rVV10 single point with band energies (9 atoms, 72 k-points, bands at 63 k-points): 10 s on 16 vCPUs (AMD EPYC).", "r²SCAN+rVV10 single point with band energies (9 atoms, 72 k-points, bands at 3 k-points): 10 s on 4 vCPUs (AMD EPYC).", "r²SCAN+rVV10+SOC single point with band energies, 2 runs (9 atoms, 32 k-points): 10 s (bands at 9 k-points) and 12 s (with a search for the band edges over many further k-points) on 16 vCPUs (AMD EPYC).", "Together these used 15 vCPU-minutes."]}}